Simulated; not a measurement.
{"property": "XPS core-level shifts at a defect", "host": "rutile GeO₂", "formula": "GeO2", "space_group": "P4_2/mnm", "defect": "As on a site of Ge next to an interstitial H", "symbol": "As_Ge–H_i(0)", "charge": 0, "series": ["Core-level shifts of As in rutile GeO₂", "Core-level shifts of the host's atoms around a guest on a site of Ge next to an interstitial H in rutile GeO₂"], "method": "Every value is calculated by DFT, and not measured, in the plane-wave PAW program VASP 6.6.1. The cell has 144 sites, on a lattice from r²SCAN in our DFT code, with one mean-value k-point, a cutoff of 410 eV, a finer grid for the density than usual and the PAW files As_GW, Ge_d_GW, H and O. The start is the lowest state of this charge in an earlier search of many sites, shapes and spins, in r²SCAN and HSE06. Its relaxation is in the meta-GGA r²SCAN, as a closed shell. That state's bonds, charges and core levels are used to choose at most three atoms, within 5.5 Å of the defect. On that structure, r²SCAN, the screened hybrid HSE06 and the GGA PBEsol give each one's binding energy as the difference of two total energies (ΔSCF), without and with a whole core hole. Its electron leaves the cell, the valence electrons relax, and the atoms and the other core electrons are held. The hole has no spin, and there is no spin–orbit coupling. Such an energy holds a constant of the PAW file, so only its shift is given, from a reference in the same supercell. Our own code aligns each cell with the perfect one by its far atoms' core levels, and takes out the potential of a charged defect's images, as Kumagai and Oba's point charges (Phys. Rev. B 89, 195205) in the crystal's calculated static permittivity. Bader charges are from critic2, with the smooth valence density summed in the whole density's basins, so they can differ from all-electron ones. The warm-ups start from neutral atoms' density, which in a charged cell draws a harmless warning from VASP's mixer (BRMIX).", "definitions": "A positive shift is to a higher binding energy. It's that between two peaks of one sample, with one Fermi level, in the limit of few defects. A defect that moves the Fermi level also moves all the peaks together, which isn't counted. A charged defect's own potential is counted, with no screening by free carriers or by a nearby defect of the other sign. The initial-state part is from the Kohn–Sham core level in the ground state, and the screening part is the rest, which is negative where the electrons screen the hole better than at the reference. The final state is the one that an SCF with a closed shell reached, and there are no satellites, widths or intensities. Few atoms lie beside a dilute defect, so a shift doesn't show that its peak could be seen. A small v is a vacancy.", "lab_check": "This method missed its lab check, whose mark was a mean miss of 25%. On 36 shifts of a host's atom with one or two known bonds changed, r²SCAN's mean miss was 0.63 eV, or 56% of the measured shifts' mean size (59% in HSE06 and 52% in PBEsol). Of the 34 that were measured at 0.3 eV or more, it gave 33 the right sign and 1 almost no shift, but it gave the smaller shift of Si–H in silicon the wrong sign. All are lines of O, C, Si, Ge or As, so no metal's line was checked, and none was measured at a lone defect in a bulk crystal. They are of the same bond at a surface, at an interface or in a film, where its strain, screening and charge differ. Our shift was too large in 13 of the 14 where our defect was charged (mostly O–H), and too small in 15 of the 22 where it was neutral. On 6 shifts between two forms of a guest, mostly in heavily doped or implanted samples, r²SCAN's mean miss was 2.55 eV (89%), with every sign right. Most of that miss is from two shifts in SiO₂ between forms of opposite charge, which it made about 2.5 times too large.", "known_error": "In our tests in r²SCAN, a cell about twice as large moved 35 shifts at 16 charged defects by a mean 0.02 eV (1.5% of their mean size) and at most 0.08, and 12 shifts at 6 neutral ones by a mean 0.04 eV (6%) and at most 0.15, at a deep defect in silicon. A cutoff of 600 eV with harder PAW files for the light elements moved 20 shifts by a mean 0.01 eV (0.7%). Like atoms' core levels in the perfect cells differ by up to 0.04 eV, and mostly by under 0.01, so a shift of under 0.1 eV means little. Searching 61 defects again, with three times the random moves, found a lower state at 7 of their 183 stable charges (4%).", "notes": ["H has no core level.", "This PAW file for As freezes the shallow 3d shell that holds the hole, which can put its shifts off, above all beside O or F. "], "lines": [{"line": "As 3d", "atom": "As1", "which": "the defect's own As", "neighbours_in_r²SCAN": "6 O at 1.86 to 2.31 Å", "Bader_charge_in_r²SCAN_e": 1.91, "against": "the line of As_Ge(+1) in the same crystal", "shift_eV": {"r²SCAN": -2.39, "HSE06": -2.32, "PBEsol": -2.16}, "agreement_between_methods": "The three methods agree on the sign. They span 0.23 eV, or 10% of their mean size.", "parts_in_r²SCAN_eV": {"initial_state": -2.81, "screening": 0.42}, "alignment_and_images_included_in_r²SCAN_eV": -0.23, "reference_sites_in_r²SCAN": [{"neighbours": "6 O at 1.83 to 1.86 Å", "Bader_charge_e": 2.79}]}, {"line": "O 1s", "atom": "O3", "which": "an O that is bonded to H, and is on or near a site of its own, 1.0 Å from the nearest part of the defect", "neighbours_in_r²SCAN": "1 H at 0.98 Å, 2 Ge at 1.92 Å, 1 As at 2.31 Å and 1 O at 2.44 Å", "Bader_charge_in_r²SCAN_e": -1.29, "against": "the line of O in the perfect crystal", "shift_eV": {"r²SCAN": 1.06, "HSE06": 1.03, "PBEsol": 1.03}, "agreement_between_methods": "The three methods agree on the sign. They span 0.03 eV, or 3% of their mean size.", "parts_in_r²SCAN_eV": {"initial_state": 0.82, "screening": 0.24}, "alignment_and_images_included_in_r²SCAN_eV": 0.07, "reference_sites_in_r²SCAN": [{"neighbours": "3 Ge at 1.88 to 1.91 Å", "Bader_charge_e": -1.29}]}, {"line": "O 1s", "atom": "O10", "which": "of the O at and around the defect, the one with the largest negative initial-state shift, which is on or near a site of its own, 2.1 Å from the nearest part of the defect", "neighbours_in_r²SCAN": "2 Ge at 1.82 to 1.84 Å and 1 As at 2.10 Å", "Bader_charge_in_r²SCAN_e": -1.27, "against": "the line of O in the perfect crystal", "shift_eV": {"r²SCAN": -0.8, "HSE06": -0.86, "PBEsol": -0.71}, "agreement_between_methods": "The three methods agree on the sign. They span 0.15 eV, or 19% of their mean size.", "parts_in_r²SCAN_eV": {"initial_state": -0.55, "screening": -0.25}, "alignment_and_images_included_in_r²SCAN_eV": 0.07, "reference_sites_in_r²SCAN": [{"neighbours": "3 Ge at 1.88 to 1.91 Å", "Bader_charge_e": -1.29}]}], "structure_in_r²SCAN": {"shape": "One As lies on a 6-fold site of Ge, with 6 O at 1.86 to 2.31 Å. One H lies between the sites, with 1 O at 0.98 Å. Those two atoms are 2.58 Å apart.", "largest_force_eV_per_Å": 0.03, "triplet_above_the_closed_shell_at_this_structure_and_k_point_eV": 1.91, "nearest_and_most_shifted_atoms": {"columns": "atom, x, y and z (Å from the defect's middle), Bader charge (e), and initial-state shift (eV; As 3d, Ge 2p and O 1s) from its own site in the perfect crystal, or for one of the defect's own atoms from its reference", "rows": ["As1 -0.944 0.065 -0.875 +1.91 -2.81", "H2 0.944 -0.065 0.875 +0.66 –", "O3 0.230 -0.739 0.941 -1.29 +0.82", "O4 -1.775 0.927 -2.303 -1.25 +0.22", "O5 2.591 0.876 0.689 -1.30 +0.21", "O6 -0.012 -0.820 -2.362 -1.26 -0.27", "O7 -2.334 -1.351 -0.794 -1.26 -0.17", "O8 0.437 1.462 2.111 -1.30 -0.05", "O9 0.513 1.519 -0.768 -1.26 -0.32", "O10 -1.812 0.970 0.809 -1.27 -0.55", "O11 2.265 -1.367 2.135 -1.30 -0.10", "Ge12 1.385 -2.259 0.694 +2.58 +0.17", "Ge13 -0.966 0.123 2.177 +2.59 +0.03", "O14 2.151 -1.294 -0.752 -1.29 +0.13", "Ge15 1.316 2.363 0.667 +2.57 +0.01", "Ge16 -0.889 0.054 -3.717 +2.59 -0.12", "O17 2.682 -3.540 0.666 -1.30 +0.29", "Ge18 3.518 4.487 -0.763 +2.58 -0.21"]}, "references": {"As_Ge(+1)": "One As lies on a 6-fold site of Ge, with 6 O at 1.83 to 1.86 Å."}, "primitive_cell_Å": ["0.0000 0.0000 2.8701", "4.4116 0.0000 0.0000", "0.0000 4.4116 0.0000"], "supercell_matrix": [[3, 0, 2], [-3, 2, 0], [-3, 0, 2]], "nearest_image_Å": 12.3}, "run_times": ["r²SCAN relaxation in VASP, with core levels and a triplet's single point, 2 runs (144 to 145 atoms): 695 to 2,394 s each on 16 vCPUs (AMD EPYC, Intel Xeon).", "r²SCAN relaxation of the perfect cell in VASP, with core levels (144 atoms): 446 s on 16 vCPUs (AMD EPYC).", "r²SCAN single point in VASP, and its Bader charges in critic2, 3 runs (144 to 145 atoms): 392 to 471 s each on 16 vCPUs (AMD EPYC, Intel Xeon).", "r²SCAN single points without a core hole and with each, in VASP, from a semilocal warm-up, 3 runs (144 to 145 atoms): 425 to 757 s each on 16 vCPUs (AMD EPYC, Intel Xeon).", "HSE06 single point without a core hole, in VASP, from a semilocal warm-up, 3 runs (144 to 145 atoms): 1,217 to 1,445 s each on 16 vCPUs (AMD EPYC).", "HSE06 single point with a core hole, in VASP, from a semilocal warm-up, 5 runs (144 to 145 atoms): 894 to 1,387 s each on 16 vCPUs (AMD EPYC, Intel Xeon).", "PBEsol single points without a core hole and with each, in VASP, from a semilocal warm-up, 3 runs (144 to 145 atoms): 212 to 464 s each on 16 vCPUs (AMD EPYC).", "PBEsol single point without a core hole, in VASP, from a semilocal warm-up (144 atoms): 263 s on 16 vCPUs (AMD EPYC)."]}